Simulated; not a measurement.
{"formula": "NaLaSe2", "space_group": "R-3m", "property": "effective masses", "method": {"name": "r²SCAN+rVV10 without spin–orbit coupling or phonons, as the bare bands' conductivity masses, averaged over each edge's carriers at 300 K", "program": "The DFT code and BoltzTraP2 26.3.1", "known_error": "In our tests against HSE06 with spin–orbit coupling, r²SCAN's mean masses were 8% off for the electrons of 12 semiconductors and 13% off for the holes of nine, which were mostly too light."}, "notes": ["A carrier's mass is the harmonic mean over directions.", "The distance to the next band is the least at one k-point, among the states within 0.1 eV of the edge.", "Coordinates of k are in the reciprocal axes of the conventional cell.", "The remaining notes are on the crystal's structure and ground state.", "The gap in r²SCAN+rVV10 is typically 20 to 30% too narrow, by our tests."], "structure": {"cell": {"a": 4.351, "c": 20.517}, "sites": [["Na", "3a", 0, 0, 0], ["La", "3b", 0, 0, 0.5], ["Se", "6c", 0, 0, 0.2474]], "relaxed_in": "r²SCAN+rVV10", "starting_structure": "a calculated one from the Materials Project"}, "values": {"electron_mass_mₑ": 0.61, "electron_masses_by_direction_mₑ": {"in the ab plane": 0.61, "along c": 0.6}, "electron_density_of_states_mass_mₑ": 1.5, "effective_density_of_conduction_states_at_300_K_per_cm3": 4.4e+19, "conduction_bottom_at": "zone-boundary point k = (0, 0.5, 1)", "distance_to_the_next_conduction_band_eV": 1.06, "hole_mass_mₑ": 1.4, "hole_masses_by_direction_mₑ": {"in the ab plane": 2.0, "along c": 0.82}, "hole_density_of_states_mass_mₑ": 4.1, "effective_density_of_valence_states_at_300_K_per_cm3": 2.1e+20, "valence_top_at": "near k = (0.07, 0.07, 0)", "distance_to_the_next_valence_band_eV": 0.02}, "ground_state": {"method": "r²SCAN+rVV10", "program": "dft", "energy_above_hull_meV_per_atom": 0, "magnetic_order": "none"}, "run_times": {"this_property": ["r²SCAN+rVV10 single point with band energies, 7 runs (4 atoms, 108 k-points): from 5 s (bands at 1 k-point) to 13 s (bands at 320 k-points) on 4 vCPUs (AMD EPYC), summing to 61 s.", "BoltzTraP2, band interpolation and Boltzmann transport (4 atoms, 4 bands, 607 irreducible k-points): 29 s on 4 vCPUs (AMD EPYC).", "Together these used 6.0 vCPU-minutes."]}}